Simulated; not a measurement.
{"formula": "Zr2Ni3CuGa2", "space_group": "P3m1", "property": "relaxed structure and formation energy", "method": {"name": "r²SCAN", "program": "dft", "known_error": "On alloys and other crystals with few anions or none in our tests, it missed measured formation enthalpies by 0.05 eV per atom and volumes by 1.5% on average. Its competing phases and elements may have used any of our builds. Put on one zero, their energies agreed within 0.13 meV per atom in nine of ten, but about one magnetic run in fifty ended in another state."}, "notes": ["A learned potential took the relaxation's first steps, and DFT finished it. No distortion of lower symmetry was looked for, except any that an order of spins or orbitals brings, so the crystal may be unstable against one.", "The hull is built from a list of measured and predicted phases of these elements, in the same method. Most of those were relaxed by a learned potential and then loosely by DFT, which in a few left the potential's cell as it was.", "In our tests the cohesive energies of 22 transition metals missed by 0.4 eV per atom on average, and a compound carries its elements' errors in proportion.", "The states at the Fermi level are averaged over about 0.1 eV.", "A label such as Zr1 counts that element's sites, in the structure's order.", "Our list of phases has no other structure of this formula, so none was compared."], "values": {"formation_energy_eV_per_atom": -0.552, "energy_above_hull_meV_per_atom": 11, "cohesive_energy_eV_per_atom": 4.92, "band_gap_eV": 0.0, "states_at_fermi_level_per_eV_per_atom": 0.34, "unenhanced_sommerfeld_coefficient_mJ_per_K2_per_mol_of_atoms": 0.81, "density_g_per_cm3": 8.0, "volume_Å3_per_atom": 14.57, "magnetic_order": "none", "dimensions_of_bonding": 3, "is_polar": true, "nearest_neighbours_Å": {"Ni–Ga": 2.42, "Cu–Ga": 2.5, "Zr–Ni": 2.62}, "neighbours": {"Zr1": "5 Ni (1 at 2.62, 3 at 2.67 and 1 at 2.72 Å), 3 Cu at 2.74 Å and 6 Ga (3 at 3.07 and 3 at 3.23 Å)", "Zr2": "7 Ni (1 at 2.68, 3 at 2.69 and 3 at 2.75 Å), 1 Cu at 2.73 Å and 6 Ga (3 at 3.04 and 3 at 3.07 Å)", "Ni1": "3 Ga at 2.46 Å, 4 Zr (1 at 2.62 and 3 at 2.69 Å) and 4 Ni (1 at 2.69 and 3 at 2.74 Å)", "Ni2": "3 Ga at 2.42 Å, 1 Ni at 2.69 Å, 3 Cu at 2.71 Å and 4 Zr (1 at 2.72 and 3 at 2.75 Å)", "Ni3": "3 Ga at 2.47 Å, 1 Cu at 2.62 Å, 4 Zr (3 at 2.67 and 1 at 2.68 Å) and 3 Ni at 2.74 Å", "Cu": "3 Ga at 2.50 Å, 4 Ni (1 at 2.62 and 3 at 2.71 Å) and 4 Zr (1 at 2.73 and 3 at 2.74 Å)", "Ga1": "6 Ni (3 at 2.46 and 3 at 2.47 Å) and 6 Zr at 3.07 Å", "Ga2": "3 Ni at 2.42 Å, 3 Cu at 2.50 Å and 6 Zr (3 at 3.04 and 3 at 3.23 Å)"}, "shortest_distances_of_other_pairs_Å": {"Ga–Ga": 3.87}, "lowest_mixture_of_other_formulas": [{"formula": "Ni2ZrGa", "space_group": "P6_3/mmc", "share_of_atoms": 0.5, "formation_energy_eV_per_atom": -0.606, "structure_is_from": "OQMD"}, {"formula": "ZrNiGa", "space_group": "P-62m", "share_of_atoms": 0.375, "formation_energy_eV_per_atom": -0.691, "structure_is_from": "the Materials Project"}, {"formula": "Cu", "share_of_atoms": 0.125}], "energy_above_that_mixture_meV_per_atom": 11}, "structure": {"cell": {"a": 4.096, "c": 8.026}, "sites": [["Zr", "1a", 0, 0, 0], ["Zr", "1b", "1/3", "2/3", 0.487], ["Ni", "1a", 0, 0, 0.3261], ["Ni", "1a", 0, 0, 0.6614], ["Ni", "1b", "1/3", "2/3", 0.1535], ["Cu", "1b", "1/3", "2/3", 0.8273], ["Ga", "1c", "2/3", "1/3", 0.2434], ["Ga", "1c", "2/3", "1/3", 0.7253]], "relaxed_in": "r²SCAN", "before_relaxation": {"source": "a calculated one from the Open Quantum Materials Database", "space_group": "P3m1", "cell": {"a": 4.14, "c": 8.052}, "sites": [["Zr", "1a", 0, 0, 0], ["Zr", "1b", "1/3", "2/3", 0.4879], ["Ni", "1a", 0, 0, 0.3275], ["Ni", "1a", 0, 0, 0.6604], ["Ni", "1b", "1/3", "2/3", 0.1538], ["Cu", "1b", "1/3", "2/3", 0.8292], ["Ga", "1c", "2/3", "1/3", 0.2427], ["Ga", "1c", "2/3", "1/3", 0.7287]]}}, "notes_on_the_results": {"notes": ["The formation energy is relative to ω-Zr (lower in r²SCAN than its usual form), ferromagnetic fcc Ni, fcc Cu and α-Ga.", "The Ni₂ZrGa in the mixture lies 66 meV per atom below a measured form, which is in space group Fm-3m (COD 1522464).", "No lower state came from starting with parallel or opposed spins."]}, "run_times": {"relaxation_and_ground_state": ["The learned potential PET-OMat, first guess at the structure, which DFT may not use (8 atoms): 10 s on 4 vCPUs (AMD EPYC).", "r²SCAN single point, 11 runs (8 atoms): from 11 s (375 k-points, light settings) to 23 s (375 k-points, spin-polarised, light settings) on 4 vCPUs (AMD EPYC), summing to 3.2 min.", "r²SCAN single point, 2 runs (16 atoms, spin-polarised, light settings): 17 s (225 k-points) and 40 s (288 k-points) on 16 vCPUs (AMD EPYC).", "r²SCAN relaxation (8 atoms, 405 k-points, 5 steps): 12 s on 16 vCPUs (AMD EPYC).", "r²SCAN single point with band energies (8 atoms, 450 k-points, bands at 202 k-points): 11 s on 16 vCPUs (AMD EPYC).", "Together these used 35 vCPU-minutes."]}}